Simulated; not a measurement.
{"what": "The passage of one Mn atom through monolayer 1H-WSe₂ with two neighbouring empty Se columns.", "series": ["Metals through monolayer 1H-WSe₂ with two neighbouring empty Se columns (the metal changes)", "Mn through openings in monolayer 1H-WSe₂ (the opening changes)"], "method": "Plane-wave PAW DFT in our DFT code, with a smooth cutoff about 480 eV, Gaussian smearing of 0.01 eV, a dipole correction and a search for lower electronic states at each minimum and top. Structures, and every value that names no other method, are from r²SCAN+rVV10 on Γ alone, at its own lattice constant. The values of HSE06+rVV10, rev-vdW-DF2, RPBE are single points at those structures, and not their own minima or saddles. HSE06's rVV10 has our DFT code's own fitted damping. RPBE has no dispersion. Each value under energies includes the change that r²SCAN+rVV10 gave on a Γ-centred 3×3 k-mesh. The periodic cell is neutral, with one guest, and the sheet free-standing, with no substrate, metal film or field. Energies are static, with no zero-point or thermal terms, and with collinear spin and no spin–orbit coupling.", "search": "The learned potential PET-MAD-S 1.6 proposed the structures: it dropped the atom on up to ten spots of each face (or of one, where they're alike) and put it at 16 random places in the sheet, all within 3.1 Å of the defect's middle, and relaxed 14 ways through, of which 3 had their minima relaxed in DFT. The minima and tops given here were then relaxed in r²SCAN+rVV10, with every atom free and the cell fixed, the tops by a climbing elastic band. The atom was also dropped into the widest channel, and straight over the potential's best landing, in r²SCAN+rVV10 itself. The path is the lowest over all those hops, which may be joined through copies by symmetry. Hops that looked far lower than the highest weren't climbed. No path was tried on which the atom stays behind in place of one of the sheet's, so a lower route may exist. The landings and the path were chosen on the coarser k-mesh. In choosing the deepest minimum, one more within 0.15 eV of the lowest was also compared on the finer one.", "lab_check": "The barriers are unchecked, as we found no measured one for a metal's passage through a known opening. Against related measurements, mostly on supported sheets or bulk crystals, r²SCAN+rVV10 missed two of our marks. Taking a top under the free atom's energy plus 0.3 eV as passable, it gave 4 of 5 reported outcomes (3 of them inferred with DFT's help), but not the only one that was blocked, Au at bilayer silica. For K on graphene it gave a binding 46% (0.46 eV) stronger, and a height just over 7% lower, than those on graphite, against marks of 25% and 7%. It met our marks on 6 bond lengths in graphene's holes (1.2% off on average; 4 are EXAFS fits of N-doped carbon powders) and on adatoms' sites and magnetism (5 of 6 right, but not Co's site).", "known_errors": "The search can miss a lower path or minimum. A second one, with other random starts and twice the effort, moved 5 of 58 random cases' barriers by over 0.1 eV: one down by 0.4 eV (53%), and four up by 8 to 14%. Another learned potential led DFT to a barrier over 0.1 eV lower in 2 of 27 (by 4 to 5%), and to such a deeper minimum in 1 of 28 (by 7% of its binding). Cells about twice as large moved 10 barriers by 0.05 eV on average (1.5% of their mean, but 45% of the smallest), and their binding energies by up to 7%, though the cases that depend most on the k-mesh weren't among them. In 4 cases VASP, on the same structures, differed by up to 0.02 eV in the barrier (at most 8%) and up to 0.13 eV in the binding energy (29% of that one).", "definitions": "A minimum counts if the guest has pulled none of the sheet's atoms from its place and lies within 3.9 Å of the defect's axis, or else only where no other was found. A landing is the lowest such one that an atom dropped from that side relaxed into, which can lie within the sheet, or at which the proposed paths stopped at over 2.2 Å from the middle on that side, if the way from there has the same top. A barrier is the path's top over that landing, so it leaves out the energy to get away again afterwards. The binding energy is the free atom's and the empty sheet's, less that of the deepest minimum that counts, which needn't lie on the path. A height is over the sheet's middle plane, as that lies about the atom. The solid metal is Mn started in its antiferromagnetic γ form, which in r²SCAN+rVV10 slides to bcc.", "empty_sheet": {"cell": "W27Se50", "unstrained_lattice_constant_A": 3.299, "faces_are_alike": true, "widest_straight_channel_radius_to_the_nuclei_A": 1.65, "cell_moment_muB": {"r²SCAN+rVV10": 0.0, "HSE06+rVV10": 0.0, "rev-vdW-DF2": 0.0, "RPBE": 0.0}, "highest_filled_and_lowest_empty_level_from_the_upper_vacuum_eV": {"r²SCAN+rVV10": [-5.37, -4.51], "HSE06+rVV10": [-5.61, -4.37]}, "about": "This is the lowest form that was found from starts near the plain cut. One whose atoms have hopped to other sites could be lower.", "largest_move_as_the_opening_relaxed_A": 0.38}, "free_atom_moment_muB": {"r²SCAN+rVV10": 5.0, "HSE06+rVV10": 5.0, "rev-vdW-DF2": 5.0, "RPBE": 5.0}, "outcome": "In r²SCAN+rVV10 the cell's moment is 3 μB at the upper landing and 1 at the top, so the barrier assumes that the spin changes freely on the way. In r²SCAN+rVV10 the opening holds the atom 2.7 eV more tightly than the perfect sheet does, so getting away costs more than passing.", "energies": {"barrier_from_above_eV": {"r²SCAN+rVV10": 1.31, "HSE06+rVV10": 1.55, "rev-vdW-DF2": 1.02, "RPBE": 1.34}, "binding_energy_eV": {"r²SCAN+rVV10": 3.24, "HSE06+rVV10": 3.08, "rev-vdW-DF2": 2.91, "RPBE": 2.35}, "top_over_the_free_atom_eV": {"r²SCAN+rVV10": -1.87, "HSE06+rVV10": -1.29, "rev-vdW-DF2": -2.16, "RPBE": -1.23}, "top_over_the_deepest_minimum_eV": {"r²SCAN+rVV10": 1.37, "HSE06+rVV10": 1.79, "rev-vdW-DF2": 0.75, "RPBE": 1.12}, "deepest_minimum_over_the_solid_metal_eV": {"r²SCAN+rVV10": 0.21}, "top_over_the_solid_metal_eV": {"r²SCAN+rVV10": 1.59}, "deepest_minimum_over_an_adatom_on_the_perfect_sheet_eV": {"r²SCAN+rVV10": -2.73, "HSE06+rVV10": -2.81, "rev-vdW-DF2": -2.55, "RPBE": -2.44}, "top_over_an_adatom_on_the_perfect_sheet_eV": {"r²SCAN+rVV10": -1.36, "HSE06+rVV10": -1.02, "rev-vdW-DF2": -1.8, "RPBE": -1.32}}, "agreement": {"barrier_from_above": "The 4 functionals span 0.53 eV (40% of r²SCAN+rVV10's value), and agree on the sign.", "binding_energy": "The 4 functionals span 0.89 eV (27% of r²SCAN+rVV10's value), and agree on the sign.", "top_over_the_free_atom": "The 4 functionals span 0.93 eV (50% of r²SCAN+rVV10's value), and agree on the sign."}, "rates": {"about": "log₁₀ of the passages a second of an atom at the upper landing, by Arrhenius's law with an assumed, and not calculated, attempt frequency of 10¹³ per second. It leaves out getting away on the far side, and the atom's leaving by easier ways.", "at_100_C": {"r²SCAN+rVV10": -4.7, "HSE06+rVV10": -7.9, "rev-vdW-DF2": -0.8, "RPBE": -5.1, "spread_in_decades": 7.2}, "at_400_C": {"r²SCAN+rVV10": 3.2, "HSE06+rVV10": 1.4, "rev-vdW-DF2": 5.4, "RPBE": 3.0, "spread_in_decades": 4.0}}, "landing_from_above": {"height_A": 1.83, "nearest_neighbours_A": {"W": [2.56, 2.57, 2.64], "Se": [2.7]}, "guest_hirshfeld_moment_muB": 3.78, "guest_bader_charge_e": 0.54, "largest_move_of_a_sheet_atom_A": 0.24, "cell_moment_muB": {"r²SCAN+rVV10": 3.0, "HSE06+rVV10": 3.0, "rev-vdW-DF2": 3.0, "RPBE": 3.0}, "highest_filled_and_lowest_empty_level_from_the_upper_vacuum_eV": {"r²SCAN+rVV10": [-4.98, -4.34], "HSE06+rVV10": [-5.18, -4.19]}}, "deepest_minimum": {"height_A": -1.85, "nearest_neighbours_A": {"Se": [2.53], "W": [2.69, 2.7, 2.76]}, "guest_hirshfeld_moment_muB": 4.34, "guest_bader_charge_e": 0.69, "sheet_bonds_opened": ["Se–W from 2.67 to 3.96 Å"], "sheet_bonds_made": ["Se–W from 3.69 to 2.54 Å"], "largest_move_of_a_sheet_atom_A": 1.34, "cell_moment_muB": {"r²SCAN+rVV10": 5.0, "HSE06+rVV10": 5.0, "rev-vdW-DF2": 5.0, "RPBE": 5.0}, "highest_filled_and_lowest_empty_level_from_the_upper_vacuum_eV": {"r²SCAN+rVV10": [-5.06, -4.44], "HSE06+rVV10": [-5.35, -4.26]}}, "top_of_the_path": {"height_A": 0.18, "nearest_neighbours_A": {"W": [2.3, 2.36, 2.6, 2.81], "Se": [2.63, 2.64, 2.76]}, "guest_hirshfeld_moment_muB": 2.9, "guest_bader_charge_e": 0.38, "sheet_bonds_opened": ["W–W from 2.80 to 3.58 Å"], "largest_move_of_a_sheet_atom_A": 0.86, "cell_moment_muB": {"r²SCAN+rVV10": 1.0, "HSE06+rVV10": 1.0, "rev-vdW-DF2": 1.0, "RPBE": 1.0}, "highest_filled_and_lowest_empty_level_from_the_upper_vacuum_eV": {"r²SCAN+rVV10": [-5.02, -4.77], "HSE06+rVV10": [-5.32, -4.66]}, "energy_of_bending_the_sheet_alone_eV": 2.42}, "path": {"about": "From above to below, in r²SCAN+rVV10, without the finer mesh. Energies count from the landing from above, and the images' include the smearing's entropy.", "steps": [{"minimum_eV": 0.0, "height_A": 1.83, "nearest_neighbours_A": {"W": [2.56, 2.57, 2.64], "Se": [2.7]}}, {"hop": "climbed", "top_eV": 1.27, "images_height_A": [1.83, 1.5, 1.11, 0.55, 0.18, -0.33, -0.98, -1.51, -1.83], "images_eV": [0.0, 0.32, 0.92, 1.17, 1.27, 1.23, 1.02, 0.29, 0.0], "images_cell_moment_muB": [3.0, 3.0, 3.0, 1.0, 1.0, 1.0, 1.0, 3.0, 3.0]}, {"minimum_eV": 0.0, "height_A": -1.83, "nearest_neighbours_A": {"W": [2.56, 2.57, 2.64], "Se": [2.7]}}], "crosses_this_far_from_the_axis_A": 1.9, "higher_paths_tops_eV": [1.31, 1.31]}, "structures": {"about": "Cartesian positions in Å, from r²SCAN+rVV10, of the guest and of 24 of the sheet's atoms about its way.", "cell": [[14.846, 8.572, 0.0], [-14.846, 8.572, 0.0], [0.0, 0.0, 17.0]], "empty": ["W 4.07 -3.30 0.00", "W 2.13 -0.62 0.00", "Se 3.93 -1.40 1.64", "Se 3.93 -1.40 -1.64", "Se -3.95 1.44 1.66", "Se -3.95 1.44 -1.66", "W -0.66 -0.38 0.00", "W -2.23 2.23 0.00", "W 0.53 2.15 0.00", "Se 2.18 1.26 1.67", "Se 2.18 1.26 -1.67", "Se 0.76 4.10 1.64", "Se 0.76 4.10 -1.64", "W -2.34 -3.18 0.00", "Se -0.73 -4.14 1.66", "Se -0.73 -4.14 -1.66", "W 0.82 -3.04 0.00", "Se 2.39 -4.18 1.64", "Se 2.39 -4.18 -1.64", "Se -4.03 -4.21 1.64", "Se -4.03 -4.21 -1.64", "W -3.93 -0.43 0.00", "Se -2.17 -1.25 1.72", "Se -2.17 -1.25 -1.72"], "landing_from_above": ["Mn 0.45 -1.43 1.83", "W 4.08 -3.31 0.00", "W 2.19 -0.58 0.03", "Se 3.97 -1.41 1.66", "Se 3.96 -1.41 -1.64", "Se -3.97 1.45 1.64", "Se -3.96 1.45 -1.66", "W -0.79 -0.18 -0.03", "W -2.23 2.25 -0.01", "W 0.54 2.22 0.02", "Se 2.23 1.31 1.69", "Se 2.19 1.30 -1.65", "Se 0.76 4.15 1.67", "Se 0.76 4.13 -1.64", "W -2.36 -3.21 0.01", "Se -0.75 -4.17 1.68", "Se -0.76 -4.19 -1.67", "W 0.84 -3.19 -0.01", "Se 2.43 -4.24 1.65", "Se 2.46 -4.23 -1.68", "Se -4.05 -4.22 1.65", "Se -4.04 -4.22 -1.64", "W -3.97 -0.44 -0.01", "Se -2.23 -1.24 1.71", "Se -2.23 -1.29 -1.71"], "deepest_minimum": ["Mn 0.27 -1.30 -1.82", "W 4.15 -3.36 -0.02", "W 2.23 -0.96 0.00", "Se 4.00 -1.44 1.67", "Se 4.03 -1.46 -1.69", "Se -4.02 1.50 1.68", "Se -4.03 1.49 -1.66", "W -0.88 0.13 0.16", "W -2.35 2.36 0.00", "W 0.42 2.33 -0.01", "Se 1.05 0.54 1.75", "Se 2.19 1.23 -1.50", "Se 0.78 4.13 1.68", "Se 0.75 4.17 -1.71", "W -2.33 -3.17 0.02", "Se -0.66 -4.13 1.63", "Se -0.71 -4.14 -1.67", "W 1.07 -3.25 -0.04", "Se 2.54 -4.29 1.68", "Se 2.55 -4.32 -1.71", "Se -4.01 -4.19 1.65", "Se -4.01 -4.18 -1.63", "W -4.00 -0.38 0.02", "Se -2.29 -1.23 1.74", "Se -2.25 -1.19 -1.66"], "top_of_the_path": ["Mn -0.32 -1.88 0.20", "W 4.16 -3.39 -0.01", "W 2.28 -0.83 0.00", "Se 4.01 -1.48 1.66", "Se 4.01 -1.47 -1.67", "Se -4.09 1.50 1.67", "Se -4.09 1.49 -1.68", "W -1.11 0.35 0.08", "W -2.45 2.43 -0.01", "W 0.57 2.30 -0.01", "Se 2.19 1.20 1.60", "Se 2.19 1.20 -1.61", "Se 0.76 4.16 1.67", "Se 0.75 4.18 -1.69", "W -2.54 -3.22 0.03", "Se -0.68 -4.08 1.63", "Se -0.69 -4.09 -1.57", "W 1.28 -3.52 0.00", "Se 2.66 -4.41 1.79", "Se 2.65 -4.39 -1.81", "Se -4.11 -4.23 1.71", "Se -4.08 -4.22 -1.69", "W -4.10 -0.40 0.01", "Se -2.33 -1.18 1.75", "Se -2.27 -1.18 -1.62"]}, "run_times": ["relaxation with r²SCAN+rVV10 in our DFT code (3 atoms): 8 s on 8 vCPUs (AMD EPYC).", "starting structures, relaxed by the learned potential PET-MAD-S 1.6 (77 atoms): 65 s on 4 vCPUs (AMD EPYC).", "r²SCAN+rVV10 relaxations in our DFT code, with searches for lower electronic states, 28 runs (77 to 78 atoms): 145 to 2,934 s each on 16 vCPUs (AMD EPYC, Intel Xeon).", "a search for resting places and paths, by the learned potential PET-MAD-S 1.6 (78 atoms): 923 s on 8 vCPUs (Intel Xeon).", "r²SCAN+rVV10 climbing elastic band in our DFT code, with a search for lower electronic states at its top, 2 runs (78 atoms): 3,157 to 4,666 s each on 16 vCPUs (Intel Xeon).", "single points in our DFT code, with searches for lower electronic states, by r²SCAN+rVV10, rev-vdW-DF2, RPBE, 6 runs (1 to 78 atoms): 38 to 1,414 s each on 16 vCPUs (AMD EPYC, Intel Xeon, Intel Xeon 6975P-C).", "HSE06+rVV10 single point in our DFT code, started from r²SCAN+rVV10's, with searches for lower electronic states, 3 runs (78 atoms): 1,125 to 3,872 s each on 16 vCPUs (AMD EPYC, Intel Xeon).", "single points in our DFT code, with searches for lower electronic states, by r²SCAN+rVV10 (77 atoms): 471 s on 16 vCPUs (Intel Xeon).", "HSE06+rVV10 single point in our DFT code, started from r²SCAN+rVV10's, with searches for lower electronic states, 2 runs (1 to 77 atoms): 14 to 45 s each on one H200.", "r²SCAN+rVV10 relaxation of the solid metal in our DFT code (2 atoms): 13 s on 8 vCPUs (AMD EPYC)."]}